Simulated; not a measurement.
{"formula": "Ti4RhC2Se", "space_group": "P-6m2", "property": "optical response and colour of a metal", "method": {"name": "r²SCAN", "program": "dft", "known_error": "In our tests on 21 metals, its reflectance near 633 nm missed the measured one by 4 percentage points in the median, but by 19 to 28 in copper, TiN and AuAl₂, and in an earlier test by 38 in VN."}, "notes": ["The spectrum is that of independent particles, without local fields or spin–orbit coupling. The free electrons' damping isn't calculated, but taken as 0.1 eV. The transitions between bands are smeared by 0.1 eV, and their lifetimes, which would smooth peaks and dips, are left out.", "A reflectance is a flat surface's at normal incidence, and the colour is that of its mirror reflection in daylight. They and ε are means over polarisations. The film is free-standing and has that mean ε, and the sunlight is AM1.5G. The sphere is far smaller than the wavelength, and a value for a range is a mean over photon energy. The dip is the lowest clear local minimum from 390 to 750 nm, and its place is only rough.", "The lowest plasmon is taken as the first energy at which ε₁ rises through zero with an ε₂ under 2, or under 5 if that zero is sharp. The strongest peak of energy loss can lie far higher. Over 8 eV ε₁ often grazes zero, so the plasmon can be many eV wide, and another zero could have counted. Its energy hasn't been tested against measurement."], "values": {"unscreened_plasma_energy_of_free_electrons_eV": 3.09, "least_unscreened_plasma_energy_over_polarisations_eV": 1.87, "polarisation_of_plasmon_and_onset": "across c", "lowest_plasmon_eV": 20.58, "interband_onset_eV": null, "reflectance_percent": {"450 nm": 44, "550 nm": 50, "633 nm": 47, "650 nm": 47}, "permittivity_at_633_nm": {"ε1": 5.7, "ε2": 17}, "dip_in_reflectance": {"wavelength_nm": 460, "reflectance_percent": 44}, "interband_ε2": {"0.5 eV": 70, "0.75 eV": 43, "1 eV": 37, "1.25 eV": 34, "1.5 eV": 21, "2 eV": 17, "3 eV": 18, "5 eV": 11}, "colour_CIELAB": {"L*": 75, "a*": -2, "b*": 4, "C*": 5}, "sunlight_absorbed_by_an_opaque_piece_percent": 45, "daylight_through_a_10_nm_film_percent": 25, "width_of_hyperbolic_range_eV": 0.0, "absorption_of_a_small_sphere_in_water_um2_per_um3": {"400 to 700 nm": 13, "700 to 1350 nm": 5.7}, "mean_interband_ε2_from_800_to_2500_nm": 39}, "structure": {"cell": {"a": 3.14, "c": 12.207}, "sites": [["Ti", "2g", 0, 0, 0.3488], ["Ti", "2h", "1/3", "2/3", 0.1607], ["Rh", "1a", 0, 0, 0], ["C", "2i", "2/3", "1/3", 0.2553], ["Se", "1d", "1/3", "2/3", 0.5]], "relaxed_in": "r²SCAN", "starting_structure": "a calculated one from the Open Quantum Materials Database"}, "ground_state": {"method": "r²SCAN", "program": "dft", "energy_above_hull_meV_per_atom": 106, "magnetic_order": "none"}, "notes_on_the_results": {"notes": ["The free electrons' plasma energy is 3.09 eV (3.5 across c and 1.9 along c). The plasmon is given for light polarised across c, where the crystal conducts best. That polarisation's ε₁ first rises through zero at 0.93 eV, but with an ε₂ of 40 that is too damped to count as a plasmon. The lowest zero that is sharp, or has little loss, is the plasmon at 20.58 eV.", "For light polarised across c, the ε₂ of the transitions between bands is already over 1 at 0.3 eV, the lowest energy that is looked at, so no onset is given. A clear window, in which it stays under 1 just above the plasmon, is looked for only where the plasmon lies under 5 eV.", "At 633 nm, depending on the polarisation, it reflects 48% across c and 45% along c, a contrast of 3 points.", "The absorption of a small sphere of it in water has no strong, clear peak between 0.5 and 5 eV, but rises to 47 μm² per μm³ by 5 eV. The sphere's plasmon needs ε₁ near −3.5 and a small ε₂.", "From 1.10 eV to 1.69 eV, ε₁ is negative for one polarisation and positive for another, and that is the widest of several such stretches. But to count as hyperbolic it has to be larger in size than ε₂ in both, and no such range is 0.05 eV wide. Within that stretch it comes nearest at 1.21 eV, where ε is −6.9 + 38i across c and 5.3 + 32i along c."]}, "run_times": {"this_property": ["r²SCAN single point with independent-particle optics (8 atoms, 784 k-points, 104 bands, k·p interpolation between the k-points): 2.1 min on 4 vCPUs (Intel Xeon)."]}}